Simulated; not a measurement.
{"formula": "SrCaPt", "space_group": "Pnma", "property": "electric field gradients and quadrupole couplings", "method": {"name": "r²SCAN", "program": "dft", "known_error": "These runs use's own PAW data, which differ from the ground state's."}, "notes": ["The gradients are for atoms at rest. Vzz is the tensor's principal value of largest size. A coupling is the size of eQVzz/h, for the isotope's tabulated quadrupole moment Q (Stone, IAEA, INDC(NDS)-0833, 2021).", "Spin–orbit coupling is left out, which can move the gradients at and beside Pt. In our tests it moved some heavy elements' by next to nothing, and Bi's in Bi₂Se₃ by over half.", "We haven't compared a gradient at Pt with measurement, so the known error doesn't cover it."], "caution": "Some of these results are doubtful; see the notes after them.", "values": {"sites": {"Sr": {"Vzz_1e21_V_per_m2": 2.91, "asymmetry": 0.19, "isotope": "87Sr", "quadrupole_coupling_size_MHz": 21.5, "highest_NQR_line_MHz": 3.57}, "Ca": {"Vzz_1e21_V_per_m2": -0.78, "asymmetry": 0.68, "isotope": "43Ca", "quadrupole_coupling_size_MHz": 0.768, "highest_NQR_line_MHz": 0.157}, "Pt": {"Vzz_1e21_V_per_m2": -4.3, "asymmetry": 0.99}}}, "structure": {"cell": {"a": 8.003, "b": 4.597, "c": 9.25}, "sites": [["Sr", "4c", 0.0265, 0.25, 0.1711], ["Ca", "4c", 0.1432, 0.25, 0.566], ["Pt", "4c", 0.2715, 0.25, 0.8789]], "relaxed_in": "r²SCAN", "starting_structure": "a guess, made by putting other elements into another crystal's structure, and relaxing or resizing it with learned potentials"}, "ground_state": {"method": "r²SCAN", "program": "dft", "energy_above_hull_meV_per_atom": 0, "magnetic_order": "none"}, "notes_on_the_results": {"notes": ["At Pt, a coarser mesh of k-points changes the gradient by 5%.", "By Löwdin's projections in the DFT code, Pt's d orbitals hold 9.22 electrons, and dxy + dx²−y² − (dxz + dyz)/2 − dz² is 0.00, with z along the axis of Vzz. These counts move charge from anions to cations, so they compare only between sites with like neighbours, and to about 0.03 electron. A positive imbalance makes Vzz more positive, but uneven p orbitals, which aren't counted, often outweigh it.", "The gradient at Pt is what is left of large parts that cancel.", "At Sr and Ca, a coarser mesh of k-points may change the gradient by up to a quarter, or by 0.04 × 10²¹ V/m² where it is small.", "Where the asymmetry is near 1, Vzz's sign and axis say little."]}, "run_times": {"this_property": ["r²SCAN single point with electric field gradients (12 atoms, 540 k-points): 96 s on 4 vCPUs (Intel Xeon).", "r²SCAN single point with electric field gradients on a coarser k-mesh as a check (12 atoms, 270 k-points): 60 s on 4 vCPUs (Intel Xeon).", "r²SCAN single point (12 atoms, 270 k-points): 16 s on 16 vCPUs (AMD EPYC).", "Together these used 15 vCPU-minutes."]}}